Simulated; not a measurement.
{"formula": "HfZrO4", "space_group": "P2_1", "property": "a dopant's or impurity's charge states, levels and formation energy", "of": {"defect": "Au on Zr's site"}, "series": ["Guests on Zr's site in HfZrO4 (P2_1)", "Au on Zr's site in different crystals"], "results": {"r²SCAN": {"method": {"name": "r²SCAN supercell at one k-point, searched from several starting structures in PBEsol, with more supplied afterwards, corrected for its size, and set against HSE06's band edges, with the energies of the states that are stable or nearly so from a larger supercell of 192 atoms", "program": "VASP 6.6.1 for the supercells and the alignment of the band edges, and our DFT code for the host's permittivities, gap in HSE06 and competing phases, with our own scripts for the search, the relaxations and the size correction", "known_error": "As it's run here, against 33 measured levels of 4d and 5d metals on a site (21 in Si or Ge), this method was 0.18 eV off on average, or 14% of the gap (35% at worst), and mostly too high, where guessing mid-gap is 26% off. Any that it didn't find in the gap (5) count as at its edge. That passed our mark. The tests of the method as it's run here weren't blind: the calculation, and our rules for which values count, were refined after results on those cases had been seen, though nothing was fitted to them. Formation energies were checked only for 8 interstitial 3d metals in Si, and were 0.43 eV (16%) from measured ones on average, and mostly too low.", "formation_energies": "They are VASP's, all lowered by 0.07 eV, which is our DFT code's difference from it on single points at a charge of −1, each with its own elements. That is because VASP's PAW files here are lighter. At a charge of −3 the shifted energy still lies about 0.13 eV below our DFT code's."}, "values": {"host_band_gap_in_HSE06_eV": 5.71, "stable_charges": [1, 0, -1, -2, -3, -5], "further_charges_may_be_stable": true, "transition_levels": [{"charges": "+1/0", "above_valence_band_eV": 1.36, "below_conduction_band_eV": 4.35}, {"charges": "0/-1", "above_valence_band_eV": 1.6, "below_conduction_band_eV": 4.1}, {"charges": "-1/-2", "above_valence_band_eV": 2.95, "below_conduction_band_eV": 2.75}, {"charges": "-2/-3", "above_valence_band_eV": 3.4, "below_conduction_band_eV": 2.31}, {"charges": "-3/-5", "above_valence_band_eV": 4.34, "below_conduction_band_eV": 1.37}], "formation_energy_with_fermi_level_at_valence_band_top_eV": {"+1": 2.17, "0": 3.52, "-1": 5.13, "-2": 8.08, "-3": 11.48, "-4": 16.61, "-5": 20.15}, "formation_energy_with_fermi_level_in_mid_gap_eV": 2.27, "growth_for_these_energies": {"favours_the_defect": "most", "chemical_potentials_from_elements_at_0_K_eV": {"Au": 0.0, "Zr": -9.04}, "in_equilibrium_with": ["the phases into which the crystal would decompose, in its place", "elemental Au", "O₂ gas at 1000 K and 1 bar", "solid ZrO₂ from the Materials Project"]}, "unpaired_electrons": {"+1": 0, "0": 1, "-1": 0, "-2": 1, "-3": 0, "-5": 0}}, "bader_charges": {"method": "Bader's partition of r²SCAN's density in our DFT code, on VASP's structures and spins, in units of e. They are usually much smaller than formal charges.", "by_the_cell's_charge": {"+1": {"guest": 1.66, "atom_that_it_replaces": 2.69, "nearest_neighbours": [{"element": "O", "count": 6, "mean_charge": -1.12, "in_the_perfect_crystal": -1.36}]}, "0": {"guest": 1.41, "atom_that_it_replaces": 2.69, "nearest_neighbours": [{"element": "O", "count": 5, "mean_charge": -1.15, "in_the_perfect_crystal": -1.35}]}, "−1": {"guest": 1.22, "atom_that_it_replaces": 2.69, "nearest_neighbours": [{"element": "O", "count": 4, "mean_charge": -1.19, "in_the_perfect_crystal": -1.36}]}, "−2": {"guest": 0.93, "atom_that_it_replaces": 2.69, "nearest_neighbours": [{"element": "O", "count": 4, "mean_charge": -1.25, "in_the_perfect_crystal": -1.36}]}, "−3": {"guest": 0.45, "atom_that_it_replaces": 2.69, "nearest_neighbours": [{"element": "O", "count": 3, "mean_charge": -1.23, "in_the_perfect_crystal": -1.35}]}, "−5": {"guest": -0.48, "atom_that_it_replaces": 2.69, "nearest_neighbours": [{"element": "Hf", "count": 1, "mean_charge": 2.58, "in_the_perfect_crystal": 2.74}, {"element": "Zr", "count": 1, "mean_charge": 2.54, "in_the_perfect_crystal": 2.69}, {"element": "O", "count": 2, "mean_charge": -1.29, "in_the_perfect_crystal": -1.35}]}}}, "second_code": {"method": "Our DFT code repeated the stable states in r²SCAN as single points on VASP's structures and spins, with its own PAW files and its own energies of the elements. It then searched each for a lower electronic state, with the spin free and the atoms held. The structures, the band edges, any change in a larger supercell and any hydrogen-like estimate are taken from the first calculation, so those aren't checked.", "levels_above_valence_band": {"(+1/0)": {"VASP_eV": 1.36, "dft_eV": 1.4, "difference_as_percent_of_the_gap": 0.8}, "(0/−1)": {"VASP_eV": 1.6, "dft_eV": 1.61, "difference_as_percent_of_the_gap": 0.1}, "(−1/−2)": {"VASP_eV": 2.95, "dft_eV": 3.03, "difference_as_percent_of_the_gap": 1.4}, "(−2/−3)": {"VASP_eV": 3.4, "dft_eV": 3.45, "difference_as_percent_of_the_gap": 0.9}, "(−3/−5)": {"VASP_eV": 4.34, "dft_eV": 4.32, "difference_as_percent_of_the_gap": -0.3}}, "formation_energy_from_the_elements_in_mid_gap": {"VASP_eV": 11.38, "dft_eV": 11.32, "difference_as_percent": -0.6}, "search_by_charge": {"+1": "It found no state more than 0.05 eV lower.", "0": "It found no state more than 0.05 eV lower.", "−1": "It found no state more than 0.05 eV lower.", "−2": "It found no state more than 0.05 eV lower.", "−3": "It found no state more than 0.05 eV lower.", "−5": "It found no state more than 0.05 eV lower."}}, "g0w0": {"method": "Our DFT code ran G₀W₀ from r²SCAN, without spin–orbit coupling, on the host's own cell, with a k-mesh of 3×3×3, and on the defect's closed shells, with the supercell's 96 sites and one k-point. A closed shell's quasiparticle gives the level with the atoms held, and our own code corrects that for the cell's size, taking its charge as a point. VASP's energy of the relaxation that follows is added where an electron leaves, and subtracted where one arrives. A level that takes several electrons at once is the mean of its steps. These levels weren't converged in the cell's size or checked against measurements, and a d or f level can depend strongly on the functional from which G₀W₀ starts.", "host's_gap_eV": 6.01, "levels": {"(+1/0)": {"r²SCAN's_level_as_percent_of_HSE06's_gap": 24, "G₀W₀'s_level_above_its_valence_band_eV": 1.25, "as_percent_of_its_gap": 21, "steps": [{"from_charge": 1, "to_charge": 0, "G₀W₀'s_level_with_the_atoms_held_eV": 2.56, "r²SCAN's_relaxation_energy_eV": 1.28, "change_in_a_larger_supercell_eV": -0.03}]}, "(0/−1)": {"r²SCAN's_level_as_percent_of_HSE06's_gap": 28, "G₀W₀'s_level_above_its_valence_band_eV": 1.37, "as_percent_of_its_gap": 23, "steps": [{"from_charge": -1, "to_charge": 0, "G₀W₀'s_level_with_the_atoms_held_eV": 0.55, "r²SCAN's_relaxation_energy_eV": 0.83, "change_in_a_larger_supercell_eV": -0.01}]}, "(−1/−2)": {"r²SCAN's_level_as_percent_of_HSE06's_gap": 52, "G₀W₀'s_level_above_its_valence_band_eV": 2.85, "as_percent_of_its_gap": 47, "steps": [{"from_charge": -1, "to_charge": -2, "G₀W₀'s_level_with_the_atoms_held_eV": 4.07, "r²SCAN's_relaxation_energy_eV": 1.17, "change_in_a_larger_supercell_eV": -0.04}]}, "(−2/−3)": {"r²SCAN's_level_as_percent_of_HSE06's_gap": 60, "G₀W₀'s_level_above_its_valence_band_eV": 3.29, "as_percent_of_its_gap": 55, "steps": [{"from_charge": -3, "to_charge": -2, "G₀W₀'s_level_with_the_atoms_held_eV": 1.52, "r²SCAN's_relaxation_energy_eV": 1.75, "change_in_a_larger_supercell_eV": 0.01}]}}}}, "HSE06": {"method": {"name": "HSE06 supercell at one k-point, with the atoms relaxed from where r²SCAN left them after a search in PBEsol, and from the structures that were supplied afterwards, and corrected for its size, with r²SCAN's changes of energy in a larger supercell of 192 atoms", "program": "Our DFT code, after the semilocal runs in VASP 6.6.1, with our own scripts for the search, the relaxations and the size correction", "known_error": "As it's run here, against 33 measured levels of 4d and 5d metals on a site (21 in Si or Ge), this method was 0.12 eV off on average, or 10% of the gap (32% at worst), and mostly too high, where guessing mid-gap is 26% off. Any that it didn't find in the gap (6) count as at its edge. That passed our mark. The tests of the method as it's run here weren't blind: the calculation, and our rules for which values count, were refined after results on those cases had been seen, though nothing was fitted to them."}, "values": {"host_band_gap_eV": 5.74, "stable_charges": [1, 0, -1, -2, -3, -5], "further_charges_may_be_stable": true, "transition_levels": [{"charges": "+1/0", "above_valence_band_eV": 1.33, "below_conduction_band_eV": 4.41}, {"charges": "0/-1", "above_valence_band_eV": 1.47, "below_conduction_band_eV": 4.27}, {"charges": "-1/-2", "above_valence_band_eV": 2.96, "below_conduction_band_eV": 2.78}, {"charges": "-2/-3", "above_valence_band_eV": 3.48, "below_conduction_band_eV": 2.26}, {"charges": "-3/-5", "above_valence_band_eV": 4.41, "below_conduction_band_eV": 1.33}], "capture_of_a_carrier": {"charge_before": -2, "captures": "hole", "zero_phonon_line_eV": 2.96, "relaxation_energy_eV": 1.25, "mean_phonon_energy_meV": 62, "huang_rhys_factor": 20.3, "classical_barrier_to_nonradiative_capture_eV": 0.59, "emission_peak_if_radiative_eV": 1.71, "emission_width_at_300_K_eV": 0.72}}}, "DD-RSH-CAM": {"method": {"name": "DD-RSH-CAM supercell at one k-point, with the atoms relaxed from where r²SCAN left them after a search in PBEsol, and from the structures that were supplied afterwards, and corrected for its size, with r²SCAN's changes of energy in a larger supercell of 192 atoms", "program": "Our DFT code, after the semilocal runs in VASP 6.6.1, with our own scripts for the search, the relaxations and the size correction", "known_error": "As it's run here, against 31 measured levels of 4d and 5d metals on a site (21 in Si or Ge), this method was 0.17 eV off on average, or 13% of the gap (32% at worst), and mostly too high, where guessing mid-gap is 25% off. Any that it didn't find in the gap (6) count as at its edge. That passed our mark. It gave no value for 2 more. The tests of the method as it's run here weren't blind: the calculation, and our rules for which values count, were refined after results on those cases had been seen, though nothing was fitted to them."}, "values": {"host_band_gap_eV": 6.72, "stable_charges": [1, 0, -1, -2, -3, -5], "further_charges_may_be_stable": true, "transition_levels": [{"charges": "+1/0", "above_valence_band_eV": 1.73, "below_conduction_band_eV": 4.99}, {"charges": "0/-1", "above_valence_band_eV": 2.11, "below_conduction_band_eV": 4.61}, {"charges": "-1/-2", "above_valence_band_eV": 3.33, "below_conduction_band_eV": 3.39}, {"charges": "-2/-3", "above_valence_band_eV": 4.07, "below_conduction_band_eV": 2.65}, {"charges": "-3/-5", "above_valence_band_eV": 5.11, "below_conduction_band_eV": 1.61}], "capture_of_a_carrier": {"charge_before": -1, "captures": "electron", "zero_phonon_line_eV": 3.39, "relaxation_energy_eV": 1.51, "mean_phonon_energy_meV": 75, "huang_rhys_factor": 20.1, "classical_barrier_to_nonradiative_capture_eV": 0.59, "emission_peak_if_radiative_eV": 1.89, "emission_width_at_300_K_eV": 0.84}}}}, "formation_energy_from_the_elements_in_mid_gap": {"about": "The guest comes from its element at 0 K, and any atom that it replaces returns to its own, so no compound limits their chemical potentials. The Fermi level is in the middle of HSE06's gap, and each method has its own lowest charge there. The elements have r²SCAN's structures and magnetic orders in each method, but for weak moments and moves worth under 0.05 eV, and any change that r²SCAN found in a larger supercell is added in each. Unless it's noted otherwise, the r²SCAN and rev-vdW-DF2 values are VASP's, shifted by our DFT code's difference from it on single points in r²SCAN. The HSE06 value comes from the same code and supercells as its levels, with no dispersion forces. The rev-vdW-DF2 value comes from single points in VASP on r²SCAN's structures and spins, at each charge within 0.5 eV of the lowest in r²SCAN. HSE06's and rev-vdW-DF2's formation energies haven't been checked against measurements. HSE06's value rests on elemental Zr, and a hybrid is poorly suited to a metal with partly filled d bands.", "r²SCAN": {"program": "VASP, shifted towards our DFT code", "charge": -1, "energy_eV": 11.32}, "HSE06": {"program": "our DFT code", "charge": -1, "energy_eV": 11.62, "by_charge_with_fermi_level_at_valence_band_top_eV": {"+1": 11.69, "0": 13.02, "−1": 14.48, "−2": 17.44, "−3": 20.92, "−5": 29.74}}, "rev-vdW-DF2": {"program": "VASP, shifted towards our DFT code", "charge": -1, "energy_eV": 10.71}, "agreement": {"on_the_sign": "they agree", "spread_eV": 0.91, "spread_as_percent_of_the_mean_size": 8}}, "explaining_quantities": {"about": "These are for the first supercell, and the charges that came out stable, except those whose energy is only an estimate. Each functional relaxes from the last one's structure, and stops once it's predicted to gain under 8 meV more (16 in r²SCAN, after its first step), so distances may be a few hundredths of an Å off its own minimum, or still the last one's. One k-point can split bonds that should be equal, by as much as 6% for a soft centre in a narrow gap, and so a splitting of that size doesn't show a real distortion. A guest's move off its site may be false too. Orbitals are Kohn–Sham ones at the supercell's one k-point, which misses the band edges, and count from that functional's own valence-band top with no correction for the cell's charge, so they aren't transition levels. The nearest atoms needn't all be bonded.", "host_band_edges_on_r²SCAN's_structure_with_the_mean_potentials_aligned": {"r²SCAN": {"valence_band_top_eV": 0.0, "conduction_band_bottom_eV": 4.57}, "HSE06": {"valence_band_top_eV": -0.73, "conduction_band_bottom_eV": 4.98}}, "host_static_permittivity_in_r²SCAN_principal_values": [20.5, 24.6, 25.8], "r²SCAN": {"moments_and_shares": "within VASP's atomic spheres", "nearest_atoms_of_the_replaced_atom_Å": {"O": [2.04, 2.14, 2.14, 2.15, 2.17, 2.27, 2.27]}, "by_charge": {"+1": {"no_atom_moved_in_this_functional": true, "nearest_atoms_Å": {"O": [2.02, 2.03, 2.03, 2.05, 2.06, 2.09, 2.9]}, "guest_off_its_site_Å": 0.34, "largest_move_of_a_host_atom_Å": 0.32, "the_cell's_moment_μB": 0, "highest_filled_orbital": {"eV": -0.1, "percent_on_the_guest": 0}, "lowest_empty_orbital": {"eV": 1.37, "percent_on_the_guest": 39}}, "0": {"no_atom_moved_in_this_functional": true, "nearest_atoms_Å": {"O": [2.01, 2.04, 2.07, 2.07, 2.27, 2.56, 2.76]}, "guest_off_its_site_Å": 0.29, "largest_move_of_a_host_atom_Å": 0.45, "the_cell's_moment_μB": 1, "moment_on_the_guest_μB": 0.31, "highest_filled_orbital": {"eV": 0.19, "percent_on_the_guest": 27}, "lowest_empty_orbital": {"eV": 1.15, "percent_on_the_guest": 36}}, "-1": {"no_atom_moved_in_this_functional": true, "nearest_atoms_Å": {"O": [1.99, 2.03, 2.07, 2.08, 2.61, 2.68, 2.8]}, "guest_off_its_site_Å": 0.28, "largest_move_of_a_host_atom_Å": 0.85, "the_cell's_moment_μB": 0, "highest_filled_orbital": {"eV": 0.46, "percent_on_the_guest": 28}, "lowest_empty_orbital": {"eV": 2.48, "percent_on_the_guest": 48}}, "-2": {"no_atom_moved_in_this_functional": true, "nearest_atoms_Å": {"O": [2.07, 2.17, 2.23, 2.23, 2.59, 2.68, 2.79]}, "guest_off_its_site_Å": 0.3, "largest_move_of_a_host_atom_Å": 0.84, "the_cell's_moment_μB": 1, "moment_on_the_guest_μB": 0.53, "highest_filled_orbital": {"eV": 1.75, "percent_on_the_guest": 49}, "lowest_empty_orbital": {"eV": 2.84, "percent_on_the_guest": 57}}, "-3": {"nearest_atoms_Å": {"O": [2.07, 2.09, 2.28, 2.63, 2.86], "Hf": [2.85, 2.88]}, "guest_off_its_site_Å": 1.06, "largest_move_of_a_host_atom_Å": 0.75, "the_cell's_moment_μB": 0, "highest_filled_orbital": {"eV": 1.19, "percent_on_the_guest": 46}, "lowest_empty_orbital": {"eV": 4.57, "percent_on_the_guest": 8}}, "-5": {"nearest_atoms_Å": {"O": [2.38, 2.46, 2.96, 2.99], "Hf": [2.73], "Zr": [2.77, 2.93]}, "guest_off_its_site_Å": 1.34, "largest_move_of_a_host_atom_Å": 1.98, "the_cell's_moment_μB": 0, "highest_filled_orbital": {"eV": 1.78, "percent_on_the_guest": 36}, "lowest_empty_orbital": {"eV": 4.57, "percent_on_the_guest": 4}}}}, "HSE06": {"moments_and_shares": "Hirshfeld's and Voronoi's, in our DFT code", "nearest_atoms_of_the_replaced_atom_Å": {"O": [2.04, 2.13, 2.14, 2.15, 2.16, 2.25, 2.26]}, "by_charge": {"+1": {"nearest_atoms_Å": {"O": [1.97, 1.97, 1.98, 2.02, 2.03, 2.04, 2.93]}, "guest_off_its_site_Å": 0.35, "largest_move_of_a_host_atom_Å": 0.35, "the_cell's_moment_μB": 0, "highest_filled_orbital": {"eV": -0.11, "percent_on_the_guest": 0}, "lowest_empty_orbital": {"eV": 2.89, "percent_on_the_guest": 36}}, "0": {"nearest_atoms_Å": {"O": [1.99, 2.0, 2.04, 2.04, 2.21, 2.58, 2.78]}, "guest_off_its_site_Å": 0.31, "largest_move_of_a_host_atom_Å": 0.42, "the_cell's_moment_μB": 1, "moment_on_the_guest_μB": 0.33, "highest_filled_orbital": {"eV": 0.21, "percent_on_the_guest": 23}, "lowest_empty_orbital": {"eV": 2.4, "percent_on_the_guest": 32}}, "-1": {"nearest_atoms_Å": {"O": [1.98, 2.0, 2.05, 2.06, 2.6, 2.68, 2.8]}, "guest_off_its_site_Å": 0.27, "largest_move_of_a_host_atom_Å": 0.84, "the_cell's_moment_μB": 0, "highest_filled_orbital": {"eV": 0.47, "percent_on_the_guest": 22}, "lowest_empty_orbital": {"eV": 3.93, "percent_on_the_guest": 42}}, "-2": {"nearest_atoms_Å": {"O": [2.07, 2.16, 2.23, 2.23, 2.59, 2.66, 2.77]}, "guest_off_its_site_Å": 0.27, "largest_move_of_a_host_atom_Å": 0.83, "the_cell's_moment_μB": 1, "moment_on_the_guest_μB": 0.55, "highest_filled_orbital": {"eV": 1.76, "percent_on_the_guest": 40}, "lowest_empty_orbital": {"eV": 4.15, "percent_on_the_guest": 52}}, "-3": {"nearest_atoms_Å": {"O": [2.07, 2.08, 2.28, 2.63, 2.87], "Hf": [2.87, 2.89]}, "guest_off_its_site_Å": 1.05, "largest_move_of_a_host_atom_Å": 0.75, "the_cell's_moment_μB": 0, "highest_filled_orbital": {"eV": 1.37, "percent_on_the_guest": 41}, "lowest_empty_orbital": {"eV": 5.77, "percent_on_the_guest": 5}}, "-5": {"nearest_atoms_Å": {"O": [2.36, 2.44, 2.98, 2.99], "Hf": [2.74], "Zr": [2.77, 2.94]}, "guest_off_its_site_Å": 1.32, "largest_move_of_a_host_atom_Å": 1.98, "the_cell's_moment_μB": 0, "highest_filled_orbital": {"eV": 2.2, "percent_on_the_guest": 36}, "lowest_empty_orbital": {"eV": 5.67, "percent_on_the_guest": 7}}}}, "DD-RSH-CAM": {"moments_and_shares": "Hirshfeld's and Voronoi's, in our DFT code", "nearest_atoms_of_the_replaced_atom_Å": {"O": [2.03, 2.12, 2.12, 2.13, 2.16, 2.25, 2.29]}, "by_charge": {"+1": {"nearest_atoms_Å": {"O": [1.97, 1.97, 1.98, 2.01, 2.02, 2.03, 2.98]}, "guest_off_its_site_Å": 0.34, "largest_move_of_a_host_atom_Å": 0.37, "the_cell's_moment_μB": 0, "highest_filled_orbital": {"eV": -0.11, "percent_on_the_guest": 0}, "lowest_empty_orbital": {"eV": 3.96, "percent_on_the_guest": 36}}, "0": {"nearest_atoms_Å": {"O": [1.98, 2.0, 2.04, 2.04, 2.25, 2.6, 2.81]}, "guest_off_its_site_Å": 0.29, "largest_move_of_a_host_atom_Å": 0.46, "the_cell's_moment_μB": 1, "moment_on_the_guest_μB": 0.25, "highest_filled_orbital": {"eV": 0.09, "percent_on_the_guest": 18}, "lowest_empty_orbital": {"eV": 3.57, "percent_on_the_guest": 25}}, "-1": {"nearest_atoms_Å": {"O": [1.97, 1.99, 2.04, 2.06, 2.58, 2.66, 2.82]}, "guest_off_its_site_Å": 0.26, "largest_move_of_a_host_atom_Å": 0.83, "the_cell's_moment_μB": 0, "highest_filled_orbital": {"eV": 0.5, "percent_on_the_guest": 21}, "lowest_empty_orbital": {"eV": 4.95, "percent_on_the_guest": 42}}, "-2": {"nearest_atoms_Å": {"O": [2.08, 2.16, 2.23, 2.24, 2.57, 2.63, 2.77]}, "guest_off_its_site_Å": 0.24, "largest_move_of_a_host_atom_Å": 0.8, "the_cell's_moment_μB": 1, "moment_on_the_guest_μB": 0.57, "highest_filled_orbital": {"eV": 1.52, "percent_on_the_guest": 37}, "lowest_empty_orbital": {"eV": 5.24, "percent_on_the_guest": 53}}, "-3": {"nearest_atoms_Å": {"O": [2.07, 2.1, 2.28, 2.64, 2.87], "Hf": [2.91, 2.92]}, "guest_off_its_site_Å": 1.01, "largest_move_of_a_host_atom_Å": 0.76, "the_cell's_moment_μB": 0, "highest_filled_orbital": {"eV": 1.41, "percent_on_the_guest": 41}, "lowest_empty_orbital": {"eV": 6.76, "percent_on_the_guest": 5}}, "-5": {"nearest_atoms_Å": {"O": [2.37, 2.43, 2.97, 2.99], "Hf": [2.75], "Zr": [2.77, 2.97]}, "guest_off_its_site_Å": 1.28, "largest_move_of_a_host_atom_Å": 1.98, "the_cell's_moment_μB": 0, "highest_filled_orbital": {"eV": 2.63, "percent_on_the_guest": 37}, "lowest_empty_orbital": {"eV": 6.62, "percent_on_the_guest": 8}}}}}, "structure": {"host": {"relaxed_in": "r²SCAN", "relaxed_by": "our DFT code", "cell": {"a": 5.051, "b": 5.078, "c": 5.266, "beta": 90.03}, "sites": [["Hf", "2a", 0.2324, 0, 0.032], ["Zr", "2a", 0.234, 0.501, 0.4687], ["O", "2a", 0.0368, 0.2497, 0.7328], ["O", "2a", 0.0386, 0.7501, 0.7708], ["O", "2a", 0.428, 0.1385, 0.3663], ["O", "2a", 0.4337, 0.6431, 0.1328]], "starting_structure": "an ordered model of a disordered alloy, made by putting other elements into a structure from the Materials Project or the Crystallography Open Database and relaxing it with the learned potential PET-OMat"}, "defect_in_r²SCAN": {"supercell_vectors_Å": [[-0.005, 0.0, 10.532], [10.099, 0.0, 5.265], [-0.002, 10.155, 5.266]], "the_16_nearest_atoms_from_the_guest_by_charge_Å": {"+1": [["O", 0.93, 0.87, -1.57], ["O", -1.38, -1.03, -1.07], ["O", 0.91, -1.79, -0.26], ["O", 1.54, 0.86, 1.04], ["O", -1.04, -0.94, 1.52], ["O", -1.31, 1.49, -0.67], ["O", -1.25, 1.63, 2.05], ["Hf", -0.04, -2.38, -2.14], ["O", 1.64, -1.62, 2.34], ["Zr", -2.45, -2.32, 0.57], ["Hf", -0.09, 2.78, -2.04], ["Hf", -2.47, 0.22, -2.44], ["O", 0.9, 3.48, -0.31], ["Hf", 2.7, 0.19, -2.42], ["Zr", 2.71, -2.37, 0.61], ["O", 1.63, -1.59, -2.92]], "0": [["O", 1.54, 0.85, 0.97], ["O", 0.84, 0.9, -1.62], ["O", -1.06, -0.97, 1.49], ["O", -1.42, -0.99, -1.13], ["O", 0.82, -2.07, -0.42], ["O", -1.68, 1.59, -1.1], ["O", -1.28, 1.61, 1.84], ["O", 1.57, -1.63, 2.21], ["Hf", -0.15, -2.36, -2.25], ["Zr", -2.49, -2.29, 0.45], ["Hf", -0.21, 2.77, -2.16], ["Hf", -2.5, 0.27, -2.54], ["Zr", 2.63, -2.38, 0.49], ["O", 0.81, 3.46, -0.44], ["Hf", 2.59, 0.21, -2.53], ["Zr", -2.47, 2.73, 0.45]], "-1": [["O", 1.53, 0.83, 0.97], ["O", 0.82, 0.91, -1.62], ["O", -1.42, -1.0, -1.13], ["O", -1.08, -0.96, 1.5], ["O", 0.7, -2.49, -0.37], ["O", -1.78, 1.63, -1.17], ["O", -1.33, 1.62, 1.85], ["O", 1.53, -1.67, 2.21], ["Hf", -0.18, -2.42, -2.22], ["Zr", -2.5, -2.28, 0.44], ["Hf", -0.26, 2.76, -2.17], ["Zr", 2.52, -2.46, 0.47], ["O", 0.77, 3.46, -0.44], ["Hf", 2.55, 0.18, -2.52], ["Hf", -2.52, 0.26, -2.55], ["Zr", 2.46, 2.71, 0.41]], "-2": [["O", 1.6, 0.87, 0.99], ["O", 0.86, 1.02, -1.71], ["O", -1.56, -1.08, -1.17], ["O", -1.2, -1.05, 1.56], ["O", 0.64, -2.49, -0.36], ["O", -1.8, 1.61, -1.17], ["O", -1.36, 1.6, 1.84], ["O", 1.48, -1.67, 2.21], ["Hf", -0.25, -2.41, -2.2], ["Zr", -2.54, -2.3, 0.44], ["Zr", 2.46, -2.45, 0.47], ["Hf", -0.27, 2.74, -2.18], ["Hf", 2.49, 0.19, -2.52], ["O", 0.76, 3.49, -0.45], ["Hf", -2.54, 0.23, -2.54], ["Zr", 2.44, 2.69, 0.41]], "-3": [["O", -0.01, -2.06, 0.18], ["O", 0.47, 1.58, -1.28], ["O", 0.98, 1.34, 1.56], ["O", -2.33, -0.93, -0.78], ["Hf", -0.84, -2.1, -1.73], ["O", -1.82, -0.82, 2.05], ["Hf", 1.95, 0.46, -2.07], ["O", -2.24, 1.85, -0.68], ["Zr", 1.92, -2.13, 0.92], ["O", 0.89, -1.37, -2.57], ["O", 2.9, -0.83, -0.71], ["O", 0.92, -1.35, 2.66], ["O", 2.99, 1.72, -0.48], ["O", -1.92, 1.87, 2.27], ["Zr", 1.86, 2.99, 0.86], ["Hf", -0.82, 3.08, -1.73]], "-5": [["O", -0.33, 0.73, -2.24], ["O", -0.46, -2.33, -0.67], ["Hf", 1.33, -0.1, 2.38], ["Zr", 1.29, 2.43, 0.22], ["Zr", 1.33, -2.6, 0.16], ["O", 0.8, 1.87, 2.15], ["O", 2.38, 1.26, -1.29], ["O", 0.45, -2.15, 2.04], ["O", -2.33, -1.39, 1.37], ["O", -2.41, 1.33, 1.44], ["O", 2.39, -1.31, -1.5], ["Hf", 1.37, -0.03, -2.84], ["O", -0.33, 3.09, -0.83], ["O", -0.51, 0.27, 3.22], ["O", 2.77, -1.35, 1.23], ["O", 2.9, 1.15, 1.28]]}}}, "notes": {"on all the methods": ["Charges from +1 to −5 were calculated, in a supercell of 96 atoms whose images lie 10.5 Å apart. There, at one mean-value k-point, away from Γ, VASP relaxed 114 defect structures with PBEsol, and then, with r²SCAN, the best at each charge that the defect held. A relaxation stops, often at its first step in the second functional, once it is predicted to gain under 4 meV more in the first or 8 meV in the second (16 after its first step), and that gain is counted. One that runs out of steps may have up to 50 meV left. The size correction (after Kumagai and Oba) uses a static permittivity of 20 to 26 by axis. Of the structures in PBEsol, 60 began from random distortions, at charges of +1, 0, −1, −2 and −3, and one of these came to no usable end. Where PBEsol left other forms near the best there, the lowest few were relaxed in r²SCAN too. Last, nine in PBEsol began from the best structure of a nearby charge. That stage found no clearly lower state that is counted. After all that, two more structures were supplied, since other runs of ours suggested a lower state or a further stable charge. At −5 there was one that we had relaxed from the same defect's structure in a like crystal. At −4 there was one that we had relaxed from the structure that was supplied at the next charge. Each was relaxed in r²SCAN in the first supercell and, if it was sound there, in the larger one, which decides. At −4 and −5 it gave the only state that the defect holds by itself in r²SCAN. This study's search in PBEsol hadn't reached −4 and −5.", "Only the nearest neighbours are listed, so longer bonds may be left out.", "Every value leaves out spin–orbit coupling, which in r²SCAN narrows the host's gap by 0.03 eV (1%). It is strong in the 5d shell of Au, so any level or spin that involves that shell is less sure.", "The host was relaxed with its symmetry kept. On a coarser k-mesh that both codes took, VASP's gap with the supercell's PAW files differs from our DFT code's in HSE06 by −0.027 eV (−0.5%), and in DD-RSH-CAM by −0.045 eV (−0.7%). The conduction-band bottom is set by our DFT code's gap, so depths below it from VASP's cells would change by as much against VASP's own.", "DD-RSH-CAM's share of exact exchange comes from the electronic permittivity in r²SCAN, and wasn't made self-consistent. Fitted to the screening in the random-phase approximation on r²SCAN's bands, its inverse range is 1.51 Å⁻¹.", "The search can still miss a lower structure. In 91 settled defects of a random sample, twelve further random starting structures at each charge that they held lowered the least energy at some Fermi level by over 0.1 eV in 11, in r²SCAN's first supercell. The median of those falls was 0.4 eV (17% of the gap), and the largest 1.9 eV. Counting unstable charges too, 27 of 424 states fell by over 0.1 eV. This record's values include no such further random structures.", "To scale any error here, 0.1 eV is 1.8% of this crystal's gap in HSE06. The tests and other runs of ours that the methods' notes cite mostly used earlier builds of the programs."], "on r²SCAN": ["Aligned by the mean electrostatic potential, HSE06's valence-band top lies 0.73 eV below r²SCAN's, and its conduction-band bottom 0.41 eV above r²SCAN's, whose gap is 4.57 eV with the supercell's settings. Unless it is said below, a deep level stays put while those edges move, so its depth changes by that edge's shift.", "With r²SCAN, VASP also relaxed the states that are stable or nearly so in a larger supercell, of 192 atoms whose images lie 14.3 Å apart, and corrected them likewise. That changed their energies by +0.03 eV at +1, 0.00 eV at 0, 0.00 eV at −1, −0.04 eV at −2, −0.03 eV at −3, −0.45 eV at −4 and −0.44 eV at −5. The results include those changes, while the structures and the relaxation that follows a capture are the first cell's. Any other charge takes the change of the nearest one that was repeated. Counting from the valence-band top, the first cell alone gave (+1/0) at 1.38 eV; (0/−1) at 1.61 eV; (−1/−2) at 2.99 eV; (−2/−3) at 3.39 eV; (−3/−5) at 4.54 eV. A still larger cell might move (−3/−5) by up to as much again, either way.", "The level (−3/−5) takes more than one electron at once (negative U), and there the charge −4 lies 0.80 eV higher.", "At a charge of −1, it has 4 O at 1.99 to 2.08 Å, where Zr had 7 O at 2.04 to 2.26 Å (of which 3 O are now 2.61 to 2.80 Å away), and lies 0.3 Å off the site, and one O atom has moved 0.8 Å away from the defect's site. At a charge of −2, with one unpaired electron and 54% of the atoms' spin on one Au, it has 4 O at 2.07 to 2.23 Å, where Zr had 7 O at 2.04 to 2.26 Å (of which 3 O are now 2.59 to 2.79 Å away), and lies 0.3 Å off the site, and one O atom has moved 0.8 Å away from the defect's site. At a charge of 0, with one unpaired electron and 69% of the atoms' spin on one O and one Au, it has 5 O at 2.01 to 2.27 Å, where Zr had 7 O at 2.04 to 2.26 Å (of which 2 O are now 2.56 to 2.76 Å away), and lies 0.3 Å off the site. At a charge of +1, it has 6 O at 2.02 to 2.09 Å, where Zr had 7 O at 2.04 to 2.26 Å (of which 1 O is now 2.90 Å away), and lies 0.3 Å off the site. At a charge of −3, it has 3 O at 2.07 to 2.28 Å, where Zr had 7 O at 2.04 to 2.26 Å (of which 4 O are now 2.63 to 3.51 Å away), and lies 1.1 Å off the site, and one O atom has moved 0.7 Å away from the defect's site.", "These energies put the crystal 19 meV per atom above its competing phases of other formulas, which is within the functional's error, so it is taken as level with them, which narrows the chemical potentials' range or fixes them.", "Of that relaxation, 0.30 eV is the correction for the cell's size, mostly for the ions' polarisation beyond it. The motion and its forces are only those within the cell. By the forces that set off that motion, the phonons' mean energy is 58 meV, and so the Huang–Rhys factor is 17. That makes the band 0.57 eV wide at half its height in the cold, and 0.64 eV at 300 K. The two states' parabolas cross 0.93 eV up, which is the classical barrier to capture without light. Any error in HSE06's gap passes into these energies. Stiff modes rule the phonons' mean energy, so the Huang–Rhys factor is a lower bound. This isn't the light of a transition within Au's own d or f shells, which wasn't calculated. The hole is taken from its band's edge, though by this method it first traps itself in this crystal, by 0.58 eV, which would lower the zero-phonon line by as much. In our tests of an earlier version of this method in GaN, emission peaks were 0.15 to 0.9 eV too low, or 4 to 26% of its gap.", "At a charge of +1 at least one starting structure didn't settle, or moved atoms too far out for this cell, and is left out. Where Au has a partly filled d or f shell, its levels are less sure, since r²SCAN misplaces such a shell. At a charge of −5 the correction for the cell's size is 2.1 eV. It takes the charge as a point, and hasn't been tested here at so high a charge, so what rests on that state is less sure than usual. The study stops at a charge of −5, though the defect may have room for more electrons. So a level may be missing, and the formation energy too high where the Fermi level is high.", "O₂ is taken as no richer than at 1000 K and 1 bar, and all else is at 0 K. With the Fermi level less than 1.88 eV below the conduction-band bottom its energy is below zero, so it would form until it had pushed the Fermi level back.", "The size correction reaches 2.1 eV in the first supercell, so the energy at a charge of −5 is less sure. Its structure at a charge of −5 isn't described here, and may differ by bonds that are broken or made. HSE06 often makes so wide a gap too narrow, by a few tenths of an eV or, in the widest, by over 2 eV, so levels may lie further from one edge or both than is given, and one just inside the true gap may be missed. The edges' error also passes into the formation energies of charged states, and of those with a shallow or localised carrier.", "The chemical potentials rest on energies at 0 K in r²SCAN, by our DFT code, of the elements, the host and any competing phases, each relaxed within its symmetry and searched for lower magnetic states in small cells. Those phases were picked from lists of known and predicted crystals by earlier calculations and learned potentials' estimates, so one may have been missed. Unmeasured cells that seem to be only the host with a little of the guest weren't counted."], "on HSE06": ["Our DFT code then relaxed the perfect cell and seven of the defect's structures in HSE06, on the same lattice. The perfect cell's atoms moved by up to 0.02 Å, which gained 0.13 eV, and the defect's structures were given the same moves beforehand. The valence-band top and the gap of 5.74 eV are HSE06's by our DFT code for the crystal's own cell, whose atoms were relaxed likewise, but on a k-mesh and with its symmetry kept. That widened the gap by 0.03 eV.", "At each structure's end our DFT code searched for a lower electronic state, with the net spin free. The atoms were held in that search, so it can miss a state that is lower only once they have moved. For the states that count it found none more than 0.03 eV lower.", "Last, this hybrid relaxed the defect straight from each supplied structure. At −4 and −5 that gave the state that counts, whose gain on relaxing is from there.", "With r²SCAN, VASP also relaxed the states that are stable or nearly so in a larger supercell, of 192 atoms whose images lie 14.3 Å apart, and corrected them likewise. That changed their energies by +0.03 eV at +1, 0.00 eV at 0, 0.00 eV at −1, −0.04 eV at −2, −0.03 eV at −3, −0.45 eV at −4 and −0.44 eV at −5. HSE06 wasn't run in that cell, and its energies at those charges are given the same changes. A still larger cell might move a level by up to as much again, either way. Any other charge takes the change of the nearest one that was repeated.", "As the Fermi level rises through the gap, the defect's charge goes from +1 to 0, then −1, then −2, then −3, then −5. (+1/0) lies 1.33 eV above the valence-band top and 4.41 eV below the conduction-band bottom. (0/−1) lies 1.47 eV above the valence-band top and 4.27 eV below the conduction-band bottom. (−1/−2) lies 2.96 eV above the valence-band top and 2.78 eV below the conduction-band bottom. (−2/−3) lies 3.48 eV above the valence-band top and 2.26 eV below the conduction-band bottom. (−3/−5) lies 4.41 eV above the valence-band top and 1.33 eV below the conduction-band bottom. It takes more than one electron at once (negative U), and there the charge −4 lies 0.83 eV higher.", "At a charge of −1, it has 4 O at 1.98 to 2.06 Å, where Zr had 7 O at 2.03 to 2.26 Å (of which 3 O are now 2.60 to 2.80 Å away), and lies 0.3 Å off the site, and one O atom has moved 0.8 Å away from the defect's site. At a charge of 0, with one unpaired electron and 76% of the atoms' spin on one O and one Au, it has 5 O at 1.99 to 2.21 Å, where Zr had 7 O at 2.03 to 2.26 Å (of which 2 O are now 2.58 to 2.78 Å away), and lies 0.3 Å off the site. At a charge of −2, with one unpaired electron and 54% of the atoms' spin on one Au, it has 4 O at 2.07 to 2.23 Å, where Zr had 7 O at 2.03 to 2.26 Å (of which 3 O are now 2.59 to 2.77 Å away), and lies 0.3 Å off the site, and one O atom has moved 0.8 Å away from the defect's site. At a charge of +1, it has 6 O at 1.97 to 2.04 Å, where Zr had 7 O at 2.03 to 2.26 Å (of which 1 O is now 2.93 Å away), and lies 0.3 Å off the site. At a charge of −3, it has 3 O at 2.07 to 2.28 Å, where Zr had 7 O at 2.03 to 2.26 Å (of which 4 O are now 2.63 to 3.51 Å away), and lies 1.1 Å off the site, and one O atom has moved 0.7 Å away from the defect's site.", "The defect's own relaxation in HSE06 gained 0.07 eV at +1, 0.04 eV at 0, 0.02 eV at −1, 0.01 eV at −2, 0.01 eV at −3, 0.05 eV at −4 and 0.03 eV at −5.", "At a charge of −2 the defect can capture a hole from the valence-band top, which frees 2.96 eV. The atoms then move, by 2.2 amu^½ Å in mass-weighted distance, and give 1.25 eV to phonons, so the emission peaks at 1.71 eV. Of that relaxation, 0.30 eV is the correction for the cell's size, mostly for the ions' polarisation beyond it. The motion and its forces are only those within the cell. By the forces that set off that motion, the phonons' mean energy is 62 meV, and so the Huang–Rhys factor is 20. That makes the band 0.65 eV wide at half its height in the cold, and 0.72 eV at 300 K. The two states' parabolas cross 0.59 eV up, which is the classical barrier to capture without light. Any error in HSE06's gap passes into these energies. Stiff modes rule the phonons' mean energy, so the Huang–Rhys factor is a lower bound. This isn't the light of a transition within Au's own d or f shells, which wasn't calculated. This hybrid's light, as it's calculated here, wasn't checked against measurement.", "At a charge of +1 at least one starting structure didn't settle, or moved atoms too far out for this cell, and is left out. Where Au has a partly filled d or f shell, its levels are less sure, since its starting structures and spins come mostly from semilocal functionals, and a hybrid too can misplace such a shell. At a charge of −5 the correction for the cell's size is 2.2 eV. It takes the charge as a point, and hasn't been tested here at so high a charge, so what rests on that state is less sure than usual. The study stops at a charge of −5, though the defect may have room for more electrons. So a level may be missing where the Fermi level is high.", "The charge 0 is stable by only 0.07 eV, which is within this method's error, so it may not be stable at all. HSE06 often makes so wide a gap too narrow, by a few tenths of an eV or, in the widest, by over 2 eV, so levels may lie further from one edge or both than is given, and one just inside the true gap may be missed.", "The search can miss holes that are trapped on separate anions, and the hybrid was given a further start for them only where its notes say so, on one choice of atoms. So a state with several holes may lie lower than any here, by some tenths of an eV or more, which would move or add levels on the valence band's side."], "on DD-RSH-CAM": ["Our DFT code then relaxed the perfect cell and seven of the defect's structures in DD-RSH-CAM, on the same lattice. The perfect cell's atoms moved by up to 0.06 Å, which gained 0.25 eV, and the defect's structures were given the same moves beforehand. The valence-band top and the gap of 6.72 eV are DD-RSH-CAM's by our DFT code for the crystal's own cell, whose atoms were relaxed likewise, but on a k-mesh and with its symmetry kept. That widened the gap by 0.06 eV. DD-RSH-CAM's share of exact exchange falls from 100% at short range to 20% at long range, which is the inverse of the crystal's electronic permittivity, and is half way between at 0.3 Å. Where a band edge is made of d levels whose shell isn't full, DD-RSH-CAM's gap can be far too wide: by 1 to 3 eV in the monoxides from MnO to NiO (Liu et al., 2020, J. Phys.: Condens. Matter 32, 015502). In our tests it is 0.7 eV too wide in TiO₂, whose shell is empty, and in LiCoO₂, whose cobalt has no moment, it is 6.5 eV where HSE06 gives 4.2.", "At each structure's end our DFT code searched for a lower electronic state, with the net spin free. The atoms were held in that search, so it can miss a state that is lower only once they have moved. For the states that count it found none more than 0.03 eV lower.", "Last, this hybrid relaxed the defect straight from each supplied structure. At −4 and −5 that gave the state that counts, whose gain on relaxing is from there.", "With r²SCAN, VASP also relaxed the states that are stable or nearly so in a larger supercell, of 192 atoms whose images lie 14.3 Å apart, and corrected them likewise. That changed their energies by +0.03 eV at +1, 0.00 eV at 0, 0.00 eV at −1, −0.04 eV at −2, −0.03 eV at −3, −0.45 eV at −4 and −0.44 eV at −5. DD-RSH-CAM wasn't run in that cell, and its energies at those charges are given the same changes. A still larger cell might move a level by up to as much again, either way. Any other charge takes the change of the nearest one that was repeated.", "As the Fermi level rises through the gap, the defect's charge goes from +1 to 0, then −1, then −2, then −3, then −5. (+1/0) lies 1.73 eV above the valence-band top and 4.99 eV below the conduction-band bottom. (0/−1) lies 2.11 eV above the valence-band top and 4.61 eV below the conduction-band bottom. (−1/−2) lies 3.33 eV above the valence-band top and 3.39 eV below the conduction-band bottom. (−2/−3) lies 4.07 eV above the valence-band top and 2.65 eV below the conduction-band bottom. (−3/−5) lies 5.11 eV above the valence-band top and 1.61 eV below the conduction-band bottom. It takes more than one electron at once (negative U), and there the charge −4 lies 0.80 eV higher.", "That puts (+1/0) 4.35 eV, (0/−1) 4.10 eV, (−1/−2) 2.75 eV, (−2/−3) 2.31 eV and (−3/−5) 1.37 eV below HSE06's conduction-band bottom.", "At a charge of −1, it has 4 O at 1.97 to 2.06 Å, where Zr had 7 O at 2.03 to 2.29 Å (of which 3 O are now 2.58 to 2.82 Å away), and lies 0.3 Å off the site, and one O atom has moved 0.8 Å away from the defect's site. At a charge of 0, with one unpaired electron and 78% of the atoms' spin on one O and one Au, it has 5 O at 1.98 to 2.25 Å, where Zr had 7 O at 2.03 to 2.29 Å (of which 2 O are now 2.60 to 2.81 Å away), and lies 0.3 Å off the site. At a charge of −2, with one unpaired electron and 55% of the atoms' spin on one Au, it has 4 O at 2.08 to 2.24 Å, where Zr had 7 O at 2.03 to 2.29 Å (of which 3 O are now 2.57 to 2.77 Å away), and one O atom has moved 0.8 Å away from the defect's site. At a charge of +1, it has 6 O at 1.97 to 2.03 Å, where Zr had 7 O at 2.03 to 2.29 Å (of which 1 O is now 2.98 Å away), and lies 0.3 Å off the site. At a charge of −3, it has 3 O at 2.07 to 2.28 Å, where Zr had 7 O at 2.03 to 2.29 Å (of which 4 O are now 2.64 to 3.50 Å away), and lies 1.0 Å off the site, and one O atom has moved 0.8 Å away from the defect's site.", "The defect's own relaxation in DD-RSH-CAM gained 0.12 eV at +1, 0.10 eV at 0, 0.05 eV at −1, 0.05 eV at −2, 0.07 eV at −3, 0.16 eV at −4 and 0.15 eV at −5.", "At a charge of −1 the defect can capture an electron from the conduction-band bottom, which frees 3.39 eV. The atoms then move, by 2.4 amu^½ Å in mass-weighted distance, and give 1.51 eV to phonons, so the emission peaks at 1.89 eV. Of that relaxation, 0.32 eV is the correction for the cell's size, mostly for the ions' polarisation beyond it. The motion and its forces are only those within the cell. By the forces that set off that motion, the phonons' mean energy is 75 meV, and so the Huang–Rhys factor is 20. That makes the band 0.79 eV wide at half its height in the cold, and 0.84 eV at 300 K. The two states' parabolas cross 0.59 eV up, which is the classical barrier to capture without light. Any error in DD-RSH-CAM's gap passes into these energies. Stiff modes rule the phonons' mean energy, so the Huang–Rhys factor is a lower bound. This isn't the light of a transition within Au's own d or f shells, which wasn't calculated. This hybrid's light, as it's calculated here, wasn't checked against measurement.", "At a charge of +1 at least one starting structure didn't settle, or moved atoms too far out for this cell, and is left out. Where Au has a partly filled d or f shell, its levels are less sure, since its starting structures and spins come mostly from semilocal functionals, and a hybrid too can misplace such a shell. At a charge of −5 the correction for the cell's size is 2.3 eV. It takes the charge as a point, and hasn't been tested here at so high a charge, so what rests on that state is less sure than usual. The study stops at a charge of −5, though the defect may have room for more electrons. So a level may be missing where the Fermi level is high.", "The search can miss holes that are trapped on separate anions, and the hybrid was given a further start for them only where its notes say so, on one choice of atoms. So a state with several holes may lie lower than any here, by some tenths of an eV or more, which would move or add levels on the valence band's side."]}, "run_times": ["HSE06 single point, with a search for lower states, in our DFT code, 2 runs (96 atoms): 409 to 774 s each on 8 vCPUs (AMD EPYC, Intel Xeon).", "HSE06 relaxation, with a search for lower states, in our DFT code, 6 runs (96 atoms): 505 to 2,788 s each on 8 vCPUs (AMD EPYC, Intel Xeon).", "HSE06 band edges of the host in our DFT code (12 atoms): 17 s on 16 vCPUs (AMD EPYC).", "HSE06 relaxation of the host's own cell in our DFT code (12 atoms): 60 s on 8 vCPUs (Intel Xeon).", "HSE06 band edges of the host in our DFT code (12 atoms): 54 s on 8 vCPUs (Intel Xeon).", "DD-RSH-CAM single point, with a search for lower states, in our DFT code, 2 runs (96 atoms): 1,252 to 1,894 s each on 8 vCPUs (AMD EPYC, Intel Xeon).", "DD-RSH-CAM relaxation, with a search for lower states, in our DFT code, 6 runs (96 atoms): 1,147 to 4,243 s each on 8 vCPUs (AMD EPYC, Intel Xeon).", "DD-RSH-CAM band edges of the host in our DFT code (12 atoms): 31 s on 16 vCPUs (AMD EPYC).", "DD-RSH-CAM relaxation of the host's own cell in our DFT code (12 atoms): 119 s on 8 vCPUs (AMD EPYC).", "DD-RSH-CAM band edges of the host in our DFT code (12 atoms): 67 s on 8 vCPUs (AMD EPYC).", "HSE06 relaxation, with a search for lower states, in our DFT code, 2 runs (96 atoms): 24 to 42 s each on one H100.", "DD-RSH-CAM relaxation, with a search for lower states, in our DFT code, 2 runs (96 atoms): 52 to 70 s each on one H100.", "HSE06 single point of a reference in our DFT code, 2 runs (1 to 2 atoms): 15 to 41 s each on 8 vCPUs (AMD EPYC).", "r²SCAN single point, with a search for lower states, in our DFT code, 7 runs (96 atoms): 56 to 544 s each on 8 vCPUs (AMD EPYC, AMD EPYC 9755, Intel Xeon).", "r²SCAN single point of a reference in our DFT code, 2 runs (1 to 2 atoms): 7 to 8 s each on 8 vCPUs (AMD EPYC, Intel Xeon).", "G₀W₀ of the host in our DFT code (12 atoms): 27 s on 16 vCPUs (AMD EPYC).", "G₀W₀ of a doped supercell in our DFT code, 3 runs (96 atoms): 127 to 415 s each on 16 vCPUs (AMD EPYC, Intel Xeon)."]}